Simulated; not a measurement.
{"formula": "Ba8Zr3Sb4O24", "space_group": "I4/mmm", "property": "Bader charges", "method": {"name": "r²SCAN, with Bader's analysis of the density", "program": "our DFT code", "known_error": "In our tests on over 100 crystals, our DFT code's and VASP's mean charges of an element differed by 0.01 e in the median, and by about 0.3 e at most, in perchlorates, where our DFT code's match a calculation with all the electrons."}, "notes": ["Sites are numbered by element in the order of the structure's list, and are given only where an element's atoms differ by 0.05 e or more.", "A Bader charge is not an oxidation state: in a salt it's usually smaller, and in an alloy it also counts how the atoms share the space.", "Our own script averages the atoms' charges, and gives any maximum of the density on a bond between two like atoms of a non-metal or metalloid to those atoms.", "The values leave out spin–orbit coupling.", "The remaining notes are on the crystal's structure and ground state.", "The gap in r²SCAN is typically 20 to 30% too narrow, by our tests."], "values": {"mean_charges_e": {"Ba": 1.59, "Zr": 2.65, "Sb": 3.01, "O": -1.36}, "charges_of_unlike_sites_e": {"Sb1": 2.98, "Sb2": 3.04, "O1": -1.36, "O2": -1.32, "O3": -1.39, "O4": -1.39, "O5": -1.31, "O6": -1.38}, "mean_basin_volumes_Å3": {"Ba": 22.1, "Zr": 10.0, "Sb": 8.9, "O": 13.7}}, "structure": {"cell": {"a": 8.278, "c": 16.678}, "sites": [["Ba", "16m", 0.2332, 0.2332, 0.3819], ["Zr", "2a", 0, 0, 0], ["Zr", "4d", 0, 0.5, 0.25], ["Sb", "4c", 0, 0.5, 0], ["Sb", "4e", 0, 0, 0.2426], ["O", "4e", 0, 0, 0.1251], ["O", "4e", 0, 0, 0.3576], ["O", "8g", 0, 0.5, 0.1237], ["O", "8i", 0.2528, 0, 0], ["O", "8j", 0.2295, 0.5, 0], ["O", "16n", 0, 0.2458, 0.2438]], "relaxed_in": "r²SCAN", "starting_structure": "a calculated one from the Materials Project"}, "ground_state": {"method": "r²SCAN", "program": "our DFT code", "energy_above_hull_meV_per_atom": 0, "magnetic_order": "none"}, "run_times": {"this_property": ["Our DFT code, r²SCAN single point with Bader charges (39 atoms, 75 k-points): 18 s on 16 vCPUs (AMD EPYC)."]}}